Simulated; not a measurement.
{"title": "Diffusion of Cu through Hf, as an interstitial", "series": ["Cu in elemental metals, between the sites", "Guests in Hf, between the sites"], "method": "Plane-wave PAW DFT in our DFT code, in a neutral periodic cell of the ideal crystal, of fixed size, at 0 K, with no zero-point energy or spin–orbit coupling. The learned potential PET-MAD-S 1.6 proposed starting structures, and gives none of the values. r²SCAN relaxed them with quicker settings: a 2×2×2 k-mesh, a smearing of 0.2 eV, coarser grids, larger cores for a host's late metals, and plane waves that fade out around 390 eV. r²SCAN's energies are single points at those structures, on a 5×5×5 mesh (interpolated from a coarser one) with that cutoff at 450 eV and a search for lower electronic and magnetic states, and are extrapolated from a smearing of 0.1 eV to none. PBEsol, RPBE and optB86b-vdW gave single points on the coarse mesh, with spin only where r²SCAN has moments and with those structures stretched to each one's own lattice, and take r²SCAN's correction for the mesh.", "search": "The potential found 3 forms and tried 23 paths between them. r²SCAN then made 8 relaxations, screened the saddles that could matter by single points, and made 22 climbing-image elastic bands, from bent starts. No saddle's vibrations were calculated. The search lets the guest push out a host atom that stays near, but adds no other defect to the ideal crystal. This is diffusion through the perfect lattice, while in a real film grain boundaries are often much faster.", "definitions": "The migration barrier is the highest saddle of the lowest path found on which the guest can travel without end, over the defect's lowest form. The highest saddle over the guest's own element is the solution energy plus the barrier. The guest comes from face-centred cubic Cu. A relaxation volume is by how much the defect would swell the crystal at a fixed shape (which the bulk modulus also assumes), and directions are on the conventional cell's three axes.", "known_errors": "Against measurements, the main method's activation energies, by the lower of both routes, were 24% off on average (0.28 eV, and at worst 56% too low, for Ni in Zr) for 5 fast diffusers in Ti and Zr. Differences between guests in one host were off by 0.26 eV, which is 26% of their mean size, and 6 of the 6 over 0.3 eV had the right sign. That misses our mark for the values. The barrier wasn't checked apart from the other terms. In tests, a final mesh 1.6 times as dense moved 9 barriers by 0.01 eV on average (0.4% of their size, and 0.03 eV at most), and 21 vacancies' formation energies by 0.03 eV on average (1.4% of their size, and 0.13 eV at most). Cells of twice the size moved 14 barriers by 0.09 eV on average (3.0% of their size, and 0.39 eV at most), and 12 vacancies' formation energies by 0.07 eV on average (2.3% of their size, and 0.29 eV at most). VASP in our DFT code's place moved 7 barriers by 0.01 eV on average (0.3% of their size, and 0.02 eV at most), and 4 vacancies' formation energies by 0.01 eV on average (0.3% of their size, and 0.02 eV at most). The search can miss a lower path or form. Of 53 routes that a test searched again, twice as hard and with other potentials, 4 ended with a saddle or a resting form over 0.1 eV lower, and 2 with one that much higher, by up to 23% of the barrier. ", "doubts": ["Some of these results are doubtful; see the notes after them."], "host": {"name": "Hf", "structure": "hexagonal close-packed", "space_group": "P6_3/mmc (194)", "r²SCAN lattice constants, Å": [3.199, 3.199, 5.047], "r²SCAN bulk modulus, GPa": 110, "supercell": "96 sites, at least 12.79 Å from their images"}, "values": {"migration barrier, eV": {"r²SCAN": 0.45, "PBEsol": 0.44, "RPBE": 0.5, "optB86b-vdW": 0.44}, "solution energy, eV": {"r²SCAN": 2.16, "PBEsol": 2.17, "RPBE": 2.12, "optB86b-vdW": 2.16}, "highest saddle over the guest's own element, eV": {"r²SCAN": 2.61, "PBEsol": 2.61, "RPBE": 2.62, "optB86b-vdW": 2.6}, "highest saddle over the guest on a host's site, eV": {"r²SCAN": 1.94, "PBEsol": 2.07, "RPBE": 2.11, "optB86b-vdW": 2.11}, "directions": "That barrier is for travel along [0 0 1] or any equivalent.", "migration barrier in all three dimensions (an upper bound), eV": {"r²SCAN": 0.49, "PBEsol": 0.44, "RPBE": 0.5, "optB86b-vdW": 0.44}, "agreement": "r²SCAN, PBEsol, RPBE and optB86b-vdW put the migration barrier from 0.44 to 0.50 eV, a spread of 13% of r²SCAN's value."}, "rates": {"about": "Each is log₁₀ of a rate in s⁻¹, as ν exp(−E/kT) with that functional's energy. ν is 2.2 THz, the frequency in a sine-shaped well of the limiting hop's r²SCAN height, length and mass. That leaves out the entropy and the number of equivalent hops, which can add two or more decades, and an error of 0.1 eV is 0.75 decades at 400 °C.", "one interstitial's passages over the highest saddle": {"100 °C": {"r²SCAN": 6.2, "PBEsol": 6.5, "RPBE": 5.6, "optB86b-vdW": 6.4}, "400 °C": {"r²SCAN": 8.9, "PBEsol": 9.1, "RPBE": 8.6, "optB86b-vdW": 9.0}, "800 °C": {"r²SCAN": 10.2, "PBEsol": 10.3, "RPBE": 10.0, "optB86b-vdW": 10.3}}}, "the lowest form, in r²SCAN": {"form": "The guest lies off the sites, 1.87 Å from the nearest.", "guest's nearest atoms' distances, Å": {"Hf": [2.4, 2.4, 2.5, 2.52, 2.71, 2.71]}, "guest's moment, μB": 0.0, "relaxation volume, Å³": 17.9, "atoms around the guest (x y z from it, Å)": "Hf -1.70 0.46 1.64; Hf 0.41 1.68 -1.67; Hf 2.04 0.36 1.40; Hf -1.36 -1.57 -1.42; Hf 0.29 -2.36 1.29; Hf 1.88 -1.44 -1.32; Hf 0.23 3.02 1.13; Hf -2.77 1.30 -1.16"}, "the highest saddle, in r²SCAN": {"on a hop in which": "the guest moves 2.61 Å", "guest's nearest atoms' distances, Å": {"Hf": [2.32, 2.32, 2.33]}, "guest's moment, μB": 0.0, "relaxation volume, Å³": 18.0, "atoms around the guest (x y z from it, Å)": "Hf -2.01 1.15 0.00; Hf 2.02 1.15 0.00; Hf 0.01 -2.33 0.00; Hf 0.00 1.84 2.44; Hf 0.00 1.83 -2.44; Hf -1.59 -0.93 2.44; Hf -1.59 -0.92 -2.44; Hf 1.60 -0.93 2.44; Hf 1.60 -0.93 -2.44"}, "path": {"about": "Energies here are r²SCAN's with the quicker settings, over form A, which is the lowest with the final ones. These hops can be repeated without end, and each round advances the guest by 2.52 Å along [0 0 1] on average.", "forms": {"A": {"energy, eV": 0.0, "form": "The guest lies off the sites, 1.87 Å from the nearest."}}, "hops": [{"from": "A", "to": "A", "in which": "the guest moves 2.61 Å", "top, eV": 0.43}]}, "notes_on_the_results": {"doubts": ["The search stopped with hops still untried that might give a lower path."]}, "run_times": ["r²SCAN relaxation of the perfect supercell, in our DFT code (96 atoms): 105 s on 16 vCPUs (AMD EPYC).", "r²SCAN single points at the full cutoff, on the fine mesh with a search for lower electronic states, and on the coarse mesh, in our DFT code, 4 runs (96 to 97 atoms): 726 to 1,714 s each on 32 vCPUs (AMD EPYC, Intel Xeon).", "single points in PBEsol, RPBE, optB86b-vdW, in our DFT code, 2 runs (96 to 97 atoms): 351 to 1,304 s each on 8 vCPUs (AMD EPYC).", "relaxations of a reference crystal or molecule in each functional, in our DFT code, 4 runs (1 to 2 atoms): 7 to 24 s each on 8 vCPUs (AMD EPYC).", "a search for forms and paths with the learned potential PET-MAD-S 1.6, which only proposes structures (97 atoms): 371 s on 8 vCPUs (AMD EPYC).", "a stretch of the search for the lowest path, which is many r²SCAN relaxations and elastic bands, in our DFT code, 11 runs (97 atoms): 2 to 3,930 s each on 16 vCPUs (AMD EPYC)."]}